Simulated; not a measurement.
{"formula": "Ba2IrBiN", "space_group": "P4/mmm", "property": "plasma frequency and Fermi velocity", "method": {"name": "r²SCAN+rVV10", "program": "The DFT code and BoltzTraP2 26.3.1", "known_error": "In our tests on 28 metals, its plasma frequencies missed the measured ones by 13% in the median and were mostly too high, most of all in the magnets Fe and FeSn, at 1.7 and 2.6 times the measured."}, "notes": ["BoltzTraP2 interpolated the bands from 2310 irreducible k-points. The sums over the Fermi surface are at 300 K, without spin–orbit coupling. The plasma frequency is Drude's, unscreened. All electrons are taken to have one mean free path λ, which isn't calculated. Correlations that make electrons heavier are left out."], "caution": "Some of these results are doubtful; see the notes after them.", "values": {"plasma_frequency_eV": 4.08, "rms_fermi_velocity_1e5_m_per_s": 7.47, "resistivity_times_mean_free_path_1e-16_ohm_m2": 23.4, "lowest_plasma_frequency_eV": 1.4, "highest_plasma_frequency_eV": 6.79, "resistivity_times_mean_free_path_along_best_axis_1e-16_ohm_m2": 8.73, "resistivity_times_mean_free_path_along_worst_axis_1e-16_ohm_m2": 146}, "structure": {"cell": {"a": 6.117, "c": 3.716}, "sites": [["Ba", "2e", 0, 0.5, 0.5], ["Ir", "1a", 0, 0, 0], ["Bi", "1c", 0.5, 0.5, 0], ["N", "1b", 0, 0, 0.5]], "relaxed_in": "r²SCAN+rVV10", "starting_structure": "a calculated one from the Alexandria database"}, "ground_state": {"method": "r²SCAN+rVV10", "program": "dft", "energy_above_hull_meV_per_atom": 60, "magnetic_order": "none"}, "notes_on_the_results": {"notes": ["The plasma frequency is 1.40 eV in the ab plane and 6.79 along c, with a root mean square of 4.08. On their own k-mesh, these sums have 0.32 states per eV and atom at the Fermi level.", "The resistivity times λ is 146 × 10⁻¹⁶ Ω m² in the ab plane and 8.73 along c, with a harmonic mean of 23.4.", "Its free electrons move almost only along one direction. Such a metal often opens a gap by a Peierls distortion, which needs a larger cell or less symmetry than the relaxation allows."]}, "run_times": {"this_property": ["r²SCAN+rVV10 single point with band energies, 2 runs (5 atoms, 350 k-points): 11 s (bands at 69 k-points) and 13 s (bands at 150 k-points) on 4 vCPUs (AMD EPYC).", "r²SCAN+rVV10 single point with band energies, 7 runs (5 atoms, 350 k-points): from 8 s (bands at 320 k-points) to 25 s (bands at 2,310 k-points) on 16 vCPUs (AMD EPYC), summing to 81 s.", "BoltzTraP2, band interpolation and Boltzmann transport, 5 runs (5 atoms, 4 bands): from 4 s (69 irreducible k-points) to 36 s (2,310 irreducible k-points) on 4 vCPUs (Intel Xeon), summing to 57 s.", "Together these used 27 vCPU-minutes."]}}